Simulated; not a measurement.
{"material": "amorphous TaYO₄ on SiGe₃", "family": "amorphous insulators on silicon, germanium and other cubic channels", "design": {"channel": "SiGe3", "host": "Ta", "guest": "Y", "share": 0.5, "nitrogen": 0}, "what": "one cell of amorphous TaYO₄", "formula": "Ta16Y16O64", "method": "Quenched from the melt with the learned potential PET-MAD, which also gave the vibrations, and relaxed with its cell in r²SCAN (our DFT code). The gap with vibrations is from one snapshot, so its difference from the gap at rest is noisy. A gap is at Γ. It passes over one filled level for every 20 anions, and up to as many empty ones that are spread over fewer than ten atoms. The optical permittivity is from r²SCAN in VASP.", "check_against_measurements": {"summary": "This method failed its check, against internal photoemission from one group on 12 channels and photoemission from seven groups on silicon. Between channels, a change in the insulator's conduction edge over the channel's valence edge was 0.68 eV off (root mean square), where 0.5 was allowed and predicting no change gives 0.70. A change of insulator was 0.69 eV off for electrons, against 0.64, and 0.87 for holes, against 0.92. Without silica, both were about twice as far off as predicting no change. Against internal photoemission, the conduction edges of insulators other than silica lay 0.5 eV too low on silicon, on average, and 0.5 eV too high on germanium. Barriers for holes were 0.7 eV too high on average, and Al₂O₃'s and HfO₂'s on silicon 0.9 to 2.3 eV too high. Nine of the alloy channels weren't compared, SiGe among them. The channel's gap, which the barrier for electrons subtracts, is unchecked, as are the density, the permittivity and the bonds.", "properties": {}}, "caveats": ["By our own rule, a cell is partly crystallised if its cations' strongest Bragg peak is over half a perfect crystal's. Glassy ones have 0.15 to 0.4 of it, and some lie between.", "The hybrid's gaps of these glasses can miss those of real films by about 2 eV either way. Silica's is 9.9 eV against a measured 8.9 (Afanas'ev and Stesmans, 2000)."], "quench_ps": 14.4, "partly_crystallised": false, "density_g_cm3": 6.776, "optical_permittivity_zz": 3.999, "gap_ev": {"r2scan": 4.428, "hse06": 5.529, "dielectric_dependent_pbe0": 6.303, "dielectric_dependent_pbe0_with_vibrations": 6.068}, "cations": {"Ta": {"anions_around": 5.75, "median_bond_angstrom": 1.963}, "Y": {"anions_around": 7.188, "median_bond_angstrom": 2.342}}, "largest_force_left_ev_angstrom": 0.054, "structure_from_learned_potential": {"lattice_angstrom": [[10.966, 0.0, 0.0], [0.0, 10.966, 0.0], [0.0, 0.0, 10.966]], "sites_fractional": [["Ta", 0.4907, 0.7793, 0.9125], ["O", 0.6281, 0.9424, 0.6552], ["O", 0.7923, 0.2654, 0.7911], ["O", 0.942, 0.6122, 0.6654], ["Ta", 0.5908, 0.3386, 0.2471], ["Y", 0.2807, 0.5018, 0.9428], ["Y", 0.3051, 0.223, 0.1586], ["Y", 0.884, 0.4065, 0.6563], ["O", 0.5344, 0.5239, 0.2802], ["O", 0.9634, 0.4331, 0.1901], ["O", 0.1135, 0.9081, 0.9899], ["Y", 0.8295, 0.109, 0.1471], ["O", 0.4654, 0.0592, 0.4876], ["O", 0.6861, 0.1674, 0.985], ["O", 0.343, 0.28, 0.5609], ["Y", 0.5078, 0.7156, 0.2084], ["Y", 0.6763, 0.1748, 0.4803], ["O", 0.883, 0.9261, 0.2334], ["Ta", 0.331, 0.4778, 0.2876], ["O", 0.112, 0.1788, 0.4803], ["O", 0.6947, 0.9774, 0.4238], ["O", 0.7096, 0.2082, 0.2762], ["O", 0.8616, 0.2399, 0.5372], ["O", 0.5787, 0.2119, 0.6621], ["O", 0.4787, 0.5196, 0.6226], ["Ta", 0.8045, 0.8626, 0.3709], ["O", 0.7132, 0.7533, 0.2768], ["O", 0.8581, 0.4707, 0.9322], ["Y", 0.2688, 0.765, 0.4259], ["Ta", 0.9786, 0.5281, 0.0556], ["Ta", 0.0531, 0.253, 0.9061], ["O", 0.6096, 0.7169, 0.0399], ["O", 0.4378, 0.6094, 0.8693], ["O", 0.0933, 0.4134, 0.9496], ["Ta", 0.9822, 0.9275, 0.8756], ["Ta", 0.4202, 0.2275, 0.7292], ["O", 0.0579, 0.083, 0.8257], ["Ta", 0.0792, 0.7038, 0.7283], ["O", 0.3463, 0.3712, 0.7892], ["O", 0.1211, 0.8688, 0.7539], ["Ta", 0.5248, 0.8796, 0.5183], ["O", 0.3147, 0.5525, 0.4467], ["O", 0.7139, 0.5229, 0.6633], ["O", 0.2638, 0.1145, 0.3221], ["O", 0.3441, 0.4287, 0.1115], ["Y", 0.2639, 0.0117, 0.8795], ["Y", 0.7718, 0.7877, 0.6771], ["O", 0.8607, 0.9723, 0.9874], ["O", 0.3718, 0.0323, 0.0668], ["O", 0.4682, 0.1394, 0.8708], ["O", 0.6434, 0.9846, 0.1526], ["O", 0.6861, 0.3884, 0.1079], ["Y", 0.1893, 0.7764, 0.126], ["O", 0.1995, 0.197, 0.979], ["Y", 0.6833, 0.0777, 0.7918], ["Ta", 0.3028, 0.1174, 0.4929], ["O", 0.9318, 0.7629, 0.8362], ["O", 0.6028, 0.4075, 0.8654], ["O", 0.953, 0.9873, 0.4589], ["O", 0.6302, 0.3576, 0.4207], ["O", 0.508, 0.2161, 0.1365], ["O", 0.1921, 0.3779, 0.2922], ["O", 0.1346, 0.6128, 0.0372], ["O", 0.3946, 0.8052, 0.5842], ["O", 0.0392, 0.2964, 0.7367], ["Y", 0.7701, 0.8138, 0.0826], ["O", 0.3816, 0.869, 0.8248], ["Ta", 0.569, 0.5437, 0.7611], ["Ta", 0.5391, 0.0651, 0.0458], ["Ta", 0.0861, 0.0301, 0.3589], ["O", 0.0683, 0.4564, 0.5223], ["Ta", 0.7436, 0.3388, 0.9441], ["O", 0.152, 0.8884, 0.2862], ["O", 0.6239, 0.7109, 0.7898], ["O", 0.3129, 0.6537, 0.2417], ["Y", 0.0095, 0.3322, 0.3622], ["O", 0.4569, 0.8364, 0.3585], ["O", 0.0087, 0.1485, 0.255], ["Y", 0.6437, 0.5469, 0.4682], ["O", 0.8513, 0.5065, 0.443], ["O", 0.4214, 0.3235, 0.312], ["O", 0.2078, 0.971, 0.501], ["O", 0.3016, 0.1037, 0.6939], ["O", 0.9137, 0.2387, 0.0065], ["O", 0.3814, 0.7768, 0.0505], ["Ta", 0.9889, 0.6128, 0.4701], ["O", 0.5968, 0.9354, 0.9241], ["O", 0.0679, 0.6535, 0.3317], ["Y", 0.2625, 0.4615, 0.6104], ["O", 0.8827, 0.7614, 0.4931], ["O", 0.1285, 0.7039, 0.563], ["O", 0.191, 0.5859, 0.772], ["O", 0.8626, 0.9757, 0.733], ["O", 0.6437, 0.7469, 0.5171], ["Y", 0.9908, 0.1123, 0.6276], ["O", 0.9068, 0.6748, 0.0926]]}, "structure_after_r2scan": {"lattice_angstrom": [[10.552, 0.133, -0.183], [0.133, 10.802, -0.099], [-0.183, -0.099, 11.489]], "sites_fractional": [["Ta", 0.4907, 0.7668, 0.9292], ["O", 0.6195, 0.9291, 0.6588], ["O", 0.8419, 0.3024, 0.8175], ["O", 0.9427, 0.6166, 0.6587], ["Ta", 0.5979, 0.3284, 0.2584], ["Y", 0.2754, 0.4678, 0.9379], ["Y", 0.3003, 0.2227, 0.1508], ["Y", 0.8894, 0.394, 0.6454], ["O", 0.5405, 0.5161, 0.2785], ["O", 0.97, 0.4563, 0.182], ["O", 0.1295, 0.9027, 0.9708], ["Y", 0.8257, 0.1268, 0.1431], ["O", 0.4585, 0.0565, 0.4925], ["O", 0.6797, 0.1686, 0.9695], ["O", 0.3426, 0.2819, 0.5523], ["Y", 0.5178, 0.7154, 0.2137], ["Y", 0.6716, 0.1671, 0.4914], ["O", 0.8971, 0.9511, 0.2458], ["Ta", 0.3355, 0.4794, 0.2774], ["O", 0.1017, 0.185, 0.4646], ["O", 0.6848, 0.9667, 0.4328], ["O", 0.7174, 0.1961, 0.2968], ["O", 0.8526, 0.2098, 0.5738], ["O", 0.5812, 0.2048, 0.6673], ["O", 0.4604, 0.5337, 0.6505], ["Ta", 0.816, 0.875, 0.3761], ["O", 0.7284, 0.7672, 0.2742], ["O", 0.8196, 0.5107, 0.9735], ["Y", 0.2564, 0.7643, 0.4169], ["Ta", 0.9838, 0.5475, 0.054], ["Ta", 0.0347, 0.2707, 0.885], ["O", 0.6223, 0.7135, 0.0524], ["O", 0.4443, 0.5935, 0.8932], ["O", 0.0488, 0.4449, 0.915], ["Ta", 0.9782, 0.9265, 0.8754], ["Ta", 0.4085, 0.2176, 0.7131], ["O", 0.0505, 0.0889, 0.836], ["Ta", 0.0889, 0.7078, 0.7245], ["O", 0.345, 0.3648, 0.7743], ["O", 0.1117, 0.8828, 0.7334], ["Ta", 0.5172, 0.8729, 0.5208], ["O", 0.3521, 0.541, 0.4427], ["O", 0.7057, 0.51, 0.6656], ["O", 0.2564, 0.1136, 0.3097], ["O", 0.3528, 0.4242, 0.1137], ["Y", 0.2667, 0.0106, 0.8629], ["Y", 0.7665, 0.7678, 0.6775], ["O", 0.8667, 0.9749, 0.9912], ["O", 0.3622, 0.0491, 0.0464], ["O", 0.4559, 0.1249, 0.8503], ["O", 0.6482, 0.9932, 0.1428], ["O", 0.7063, 0.3578, 0.1267], ["Y", 0.1833, 0.7763, 0.115], ["O", 0.1979, 0.2521, 0.9658], ["Y", 0.6775, 0.0656, 0.7895], ["Ta", 0.2916, 0.1266, 0.472], ["O", 0.9489, 0.753, 0.8384], ["O", 0.6053, 0.3938, 0.8704], ["O", 0.9523, 0.9887, 0.4566], ["O", 0.6278, 0.3525, 0.4304], ["O", 0.5145, 0.2127, 0.137], ["O", 0.1917, 0.3851, 0.286], ["O", 0.1604, 0.5923, 0.0463], ["O", 0.3772, 0.8099, 0.5778], ["O", 0.0613, 0.2915, 0.7213], ["Y", 0.7794, 0.8237, 0.0929], ["O", 0.3707, 0.8443, 0.8338], ["Ta", 0.5736, 0.5367, 0.7763], ["Ta", 0.5399, 0.0703, 0.0326], ["Ta", 0.0704, 0.0302, 0.3398], ["O", 0.0719, 0.4496, 0.5201], ["Ta", 0.7534, 0.3499, 0.9624], ["O", 0.1496, 0.8894, 0.2722], ["O", 0.6304, 0.7015, 0.807], ["O", 0.3101, 0.6546, 0.2441], ["Y", 0.0074, 0.3487, 0.3486], ["O", 0.4552, 0.8271, 0.3638], ["O", 0.0073, 0.1659, 0.2458], ["Y", 0.5734, 0.5355, 0.4891], ["O", 0.8583, 0.4951, 0.433], ["O", 0.4228, 0.3111, 0.3076], ["O", 0.1983, 0.9747, 0.4801], ["O", 0.2736, 0.1047, 0.6769], ["O", 0.9164, 0.2511, 0.0149], ["O", 0.3896, 0.7849, 0.064], ["Ta", 0.982, 0.6111, 0.477], ["O", 0.5954, 0.9278, 0.9259], ["O", 0.0671, 0.6595, 0.3514], ["Y", 0.2615, 0.4736, 0.6072], ["O", 0.8762, 0.7658, 0.4978], ["O", 0.1466, 0.6811, 0.5685], ["O", 0.2011, 0.5901, 0.7809], ["O", 0.8579, 0.9641, 0.7395], ["O", 0.6306, 0.7271, 0.5276], ["Y", 0.0253, 0.0927, 0.6265], ["O", 0.9566, 0.7161, 0.0944]]}, "run_times": ["r²SCAN and HSE06 on the channel's crystal in our DFT code (8 atoms): 227 s on 16 vCPUs (AMD EPYC).", "melt, quench and vibrations of the glass with PET-MAD, 6 runs (96 atoms): 1,339 to 1,531 s each on 4 vCPUs (AMD EPYC).", "r²SCAN relaxation of the glass in our DFT code, 6 runs (96 atoms): 94 to 526 s each on 16 vCPUs (AMD EPYC, Intel Xeon).", "levels of the glass in our DFT code, once with HSE06 and twice with dielectric-dependent PBE0, 6 runs (96 atoms): 187 to 313 s each on 16 vCPUs (AMD EPYC, Intel Xeon).", "melt and quench of the insulator on the channel with PET-MAD, 10 runs (218 atoms): 567 to 1,190 s each on 16 vCPUs (AMD EPYC, Intel Xeon).", "r²SCAN relaxation of the stack in our DFT code, 10 runs (218 atoms): 176 to 530 s each on 16 vCPUs (AMD EPYC, Intel Xeon)."]}